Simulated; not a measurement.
{"reaction": "MoH6 + H2O → MoH5(OH) + H2", "what": "Exchange of H in molybdenum hexahydride with H2O, in the gas", "ligands": {"OH": "hydroxo"}, "about": "Each species is calculated as one uncharged molecule in vacuum, in its lowest form found, whatever its form in a real solid, liquid or vapour. Molecules are chosen to fill series, and some have never been made.", "series": ["Exchange of X in MoX6 with H2O, in the gas"], "method": {"program": "The DFT code, in Gaussian basis sets, with all electrons and scalar relativity (X2C).", "structures": "Shapes, conformers and spins were searched with the learned potential OrbMol-v2. The lowest few of each spin were then relaxed in PBE0-D3(BJ), which also gave the harmonic vibrations. That used x2c-TZVPPall on C and H, and the energies' basis on other atoms.", "energies": "Single points on those structures, each with a search for lower electronic states, in x2c-TZVPPall (quadruple zeta from K on) with added diffuse functions, and with no counterpoise correction. Open shells are unrestricted, and so is a singlet where that lowers it. Each species has the spin that is lowest in ωB97M-V, which is the main method. ωB97M(2) is a double hybrid.", "CCSD(T)": "On restricted Hartree–Fock orbitals, in x2c-TZVPPall, plus MP2's change on going to x2c-QZVPPall with added diffuse functions. Hf to Hg instead have cc-pwCVTZ-PP and cc-pwCVQZ-PP, with core potentials. The valence is correlated, with any shells just under it, and the rest is frozen. It isn't extrapolated to a complete basis.", "thermal_terms": "An ideal gas at 1 bar, of rigid rotors with PBE0-D3(BJ)'s unscaled harmonic vibrations. The entropy of modes under about 100 cm⁻¹ is damped by Grimme's formula. Only one conformer counts, so entropies and free energies of floppy molecules are rough. All the methods share these terms, and the spin–orbit shift.", "charges_and_bond_orders": "Intrinsic charges and spin populations come from the DFT code's own form of intrinsic atomic orbitals, and bond orders are Wiberg–Mayer indices in similar orbitals.", "spin_orbit_coupling": "Its shift is that of self-consistent two-component PBE0, in a triple-zeta basis with spin–orbit core potentials on heavy atoms. A light degenerate radical has its first-order lowering instead, and a free F, Cl or Br atom has its hydride's shift plus that lowering (an atom's from the DFT code's built-in PBE atom)."}, "check_against_measurements": "This reaction counts as unchecked, as the check had too few cases like it. On 30 measured exchange enthalpies (nearly all the mean, per ligand, of replacing all of a centre's halides, methyls or hydrides with HF or water), ωB97M-V is off by a mean of 5 kJ/mol (11%), and passes the marks that were set beforehand.", "check_of_the_search": "Of 139 random reactions that were searched again, with 2.5 times the effort and other random starts, 0 of 263 species and 2 of 32 saddles came out over 4 kJ/mol lower. The largest fall in a barrier was 41 kJ/mol (13%). The reaction enthalpies moved by a mean of 0.1 kJ/mol (0.04%). That leaves out 1 whose repeat hadn't ended.", "products_less_reactants": {"enthalpy_at_298_K_kJ_per_mol": {"ωB97M-V": -154.0, "PBE0-D3(BJ)": -146.8, "r²SCAN-D4": -160.7, "ωB97M(2)": -158.4, "CCSD(T)": -151.9}, "agreement": "The 5 values agree on its sign. They span 14 kJ/mol, or 9% of ωB97M-V's.", "its_parts_kJ_per_mol": {"ωB97M-V electronic energy": -141.7, "spin–orbit shift": 0.1, "PBE0-D3(BJ) zero-point energy": -14.8, "heating to 298 K": 2.4}, "PBE0-D3(BJ)_entropy_at_298_K_J_per_mol_K": -10, "ωB97M-V_Gibbs_energy_at_1_bar_kJ_per_mol": {"298 K": -151, "500 K": -149, "700 K": -148}, "D3(BJ)_dispersion's_part_of_PBE0's_value_kJ_per_mol": -1.9}, "barrier": {"path": "One step, in the reactant's spin, in which one molecule of the co-reactant binds to the centre, and passes a hydrogen to the leaving ligand's donor atom. No other mechanism was searched, and one may be faster. Any complex of the two reactants isn't calculated here. Where a Lewis acid meets a base such as NH3 or H2O, the barrier from their complex can be higher by 100 kJ/mol or more.", "no_result": "The learned potential OrbMol-v2 found a saddle point, but neither PBE0-D3(BJ) nor ωB97M-V gave one from it that joins these reactants and products. That doesn't show that there is none."}, "species": [{"species": "MoH6", "name": "molybdenum hexahydride", "formula": "H6Mo", "spin": "singlet", "starts_relaxed": {"by the learned potential": 16, "by DFT, until clearly higher": 4}, "in_PBE0-D3(BJ)": {"bonds_to_the_centre": [{"ligand": "H", "count": 3, "distances_Å": {"Mo–H": 1.627}, "bond_order": 0.82, "relaxed_force_constant_N_per_m": 255, "ligand's_intrinsic_charge_e": -0.01}, {"ligand": "H", "count": 3, "distances_Å": {"Mo–H": 1.68}, "bond_order": 0.91, "relaxed_force_constant_N_per_m": 221, "ligand's_intrinsic_charge_e": -0.16}], "angles_degrees": {"H–Mo–H": [60, 63, 64, 114, 118]}, "centre's_charge_e": {"intrinsic": 0.51, "Bader": 1.36}, "dipole_moment_D": 1.74, "highest_filled_level_eV": -8.24, "orbital_gap_eV": 5.92, "zero_point_energy_kJ_per_mol": 117.4, "entropy_at_298_K_J_per_mol_K": 243, "strongest_harmonic_infrared_bands_[cm⁻¹,km/mol]": [[913, 203], [1089, 119], [1939, 435], [1949, 95], [2084, 88]], "atoms_Å": "Mo 0.000 0.000 0.000; H -0.700 -0.468 1.392; H 0.143 0.926 1.330; H 1.390 -0.856 -0.397; H 0.012 1.663 -0.243; H 0.927 -0.505 1.238; H -1.474 -0.797 -0.129"}}, {"species": "H2O", "name": "water", "formula": "H2O", "smiles": "O", "spin": "singlet"}, {"species": "MoH5(OH)", "name": "pentahydrido(hydroxo)molybdenum", "formula": "H6MoO", "spin": "singlet", "starts_relaxed": {"by the learned potential": 24, "by DFT, until clearly higher": 3}, "in_PBE0-D3(BJ)": {"bonds_to_the_centre": [{"ligand": "H", "count": 4, "distances_Å": {"Mo–H": 1.663}, "bond_order": 0.8, "relaxed_force_constant_N_per_m": 224, "ligand's_intrinsic_charge_e": -0.12}, {"ligand": "H", "count": 1, "distances_Å": {"Mo–H": 1.652}, "bond_order": 0.85, "relaxed_force_constant_N_per_m": 239, "ligand's_intrinsic_charge_e": -0.08}, {"ligand": "OH", "count": 1, "distances_Å": {"Mo–O": 1.829}, "bond_order": 1.03, "relaxed_force_constant_N_per_m": 452, "ligand's_intrinsic_charge_e": -0.3}], "angles_degrees": {"H–Mo–H": [63, 65, 118, 119, 120], "H–Mo–O": [113, 114, 118]}, "centre's_charge_e": {"intrinsic": 0.83, "Bader": 1.66}, "dipole_moment_D": 2.38, "highest_filled_level_eV": -8.42, "orbital_gap_eV": 6.21, "zero_point_energy_kJ_per_mol": 132.9, "entropy_at_298_K_J_per_mol_K": 291, "strongest_harmonic_infrared_bands_[cm⁻¹,km/mol]": [[788, 127], [820, 127], [2019, 284], [2038, 94], [3867, 210]], "atoms_Å": "Mo 0.000 0.000 0.000; H 0.064 0.816 -1.447; H -0.016 -0.970 -1.350; H 1.359 -0.009 0.940; H 0.771 -1.465 0.125; H 0.894 1.398 -0.028; O -1.538 0.122 0.982; H -2.430 0.142 0.623"}}, {"species": "H2", "name": "hydrogen", "formula": "H2", "smiles": "[H][H]", "spin": "singlet"}], "run_times": ["search over shapes, conformers and spins, with the learned potential OrbMol-v2, 4 runs (2 to 8 atoms): 10 to 34 s each on 4 vCPUs (AMD EPYC, Intel Xeon).", "PBE0-D3(BJ) relaxations and vibrations, in the DFT code, 4 runs (2 to 8 atoms): 3 to 116 s each on 4 vCPUs (AMD EPYC).", "single points in four functionals, with PBE0's charges and bond orders, in the DFT code, 4 runs (2 to 8 atoms): 10 to 38 s each on 4 vCPUs (AMD EPYC).", "PBE0 single points without and with spin–orbit coupling, in the DFT code, 4 runs (2 to 8 atoms): 3 to 6 s each on 4 vCPUs (AMD EPYC).", "CCSD(T) in a triple-zeta basis, and MP2 in a quadruple-zeta one, in the DFT code, 2 runs (7 to 8 atoms): 12 to 13 s each on 8 vCPUs (AMD EPYC).", "CCSD(T) in a triple-zeta basis, and MP2 in a quadruple-zeta one, in the DFT code, 2 runs (2 to 3 atoms): 3 s each on 4 vCPUs (AMD EPYC).", "search for the saddle point, with the learned potential OrbMol-v2 (10 atoms): 88 s on 4 vCPUs (AMD EPYC).", "PBE0-D3(BJ) saddle search and vibrations, in the DFT code (10 atoms): 180 s on 4 vCPUs (AMD EPYC).", "ωB97M-V saddle search, relaxations and vibrations, in the DFT code (10 atoms): 515 s on 8 vCPUs (Intel Xeon)."]}